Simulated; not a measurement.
{"material": "amorphous Ge₂₁S₇₉", "family": "selector and phase-change alloys", "design": {"base": "S", "second": "Ge", "second_percent": 21, "third": null, "third_percent": 0, "fourth": null, "fourth_percent": 0}, "nominal_atomic_percent": {"Ge": 21.0, "S": 79.0}, "method": "One cell of this glass, which learned potentials quenched from the melt and DFT then relaxed. One cell's values scatter about the glass's. The melts were cooled under a load, which was chosen to bring six trial glasses near their measured densities. So fast a quench leaves more disorder than a real glass has, and the composition may really crystallise or unmix. VASP then calculated the cells in r²SCAN+rVV10 at one k-point, without spin. A learned potential proposes how the ions follow a strain or a field, and directions in which it slides are pinned. That can leave one cell's modulus a fifth too high. The moduli are Voigt's averages, an upper bound. Neighbours are counted within 0.4 Å of the sum of their covalent radii but not across four-membered rings, and their means are over the atoms. The mean bond length averages each kind of bond's median. The formation energy is from the elements' crystals and molecules, with no correction. The electrons' responses are plain r²SCAN's. The spectrum is of independent electrons on a finer mesh, with the empty bands raised by HSE06's shift. Tauc's line is fitted where α is 100,000 to 400,000 per cm. The index is at 1550 nm, from that spectrum alone. The index leaves out the defects' absorption, below the Tauc gap or under 0.25 eV in r²SCAN. A nearly gapless cell's index can be a fifth from the others'.", "check_against_measurements": {"summary": "Against measurements on chalcogenide films and glasses, this method's mean error, and its root-mean-square error in a change, were: density 3% low and 4% (32 cases, and 1 with no value); Young's modulus 14% low and 20% (32 cases); index 7% high and 11% (18 cases); dielectric constant κ 4% high and 24% (8 cases, and 2 with no value); Tauc gap 22% low and 29% (27 cases). Over amorphous materials of all sorts, they were 1% high and 2% for 50 bond lengths, and 1% high and 13% for 53 coordination numbers. Between like materials the Tauc gap did no better than predicting no change. There were too few cases to judge dielectric constant κ. No formation energy or thermal conductivity was compared.", "properties": {"density": {"bar": "met", "least_change_taken_as_resolved": "10%"}, "Young's modulus": {"bar": "missed, with an error in a change of 20%, against a bar of 13% and 44% for predicting no change", "least_change_taken_as_resolved": "22%"}, "refractive index": {"bar": "missed, with an error in a change of 11%, against a bar of 3.5% and 22% for predicting no change", "least_change_taken_as_resolved": "13%"}, "mean bond length": {"bar": "missed, with an error in a change of 2.7% among films, against a bar of 2% and 22% for predicting no change", "least_change_taken_as_resolved": "4%"}, "mean coordination number": {"bar": "missed, with an error in a change of 13% (15% among films), against a bar of 10% and 69% for predicting no change", "least_change_taken_as_resolved": "17%"}}, "failed": {"Tauc gap, between like materials": "an error in a change of 29%, against a bar of 9% and 24% for predicting no change"}}, "atoms_in_the_cell": {"Ge": 21, "S": 79}, "density_g_per_cm3": 2.433, "youngs_modulus_gpa": 11.536, "mean_coordination": 2.42, "mean_bond_length_angstrom": 2.182, "formation_energy_ev_per_atom": -0.151, "static_dielectric_constant": 5.332, "refractive_index": 2.046, "bulk_modulus_gpa": 9.156, "shear_modulus_gpa": 4.471, "electronic_dielectric_constant": 4.258, "hse06_gap_between_levels_at_gamma_ev": 2.952, "failures": [], "structure_from_the_learned_potential": {"cubic_cell_side_angstrom": 13.947, "positions_angstrom": {"Ge": [[7.547, 11.753, 4.704], [13.661, 3.231, 10.56], [8.633, 2.306, 8.049], [12.214, 6.164, 9.576], [1.102, 0.031, 11.38], [9.649, 5.488, 7.343], [9.89, 12.794, 0.321], [12.647, 0.596, 4.935], [11.573, 2.894, 6.315], [8.241, 1.925, 0.765], [6.065, 0.286, 6.388], [13.43, 10.021, 13.266], [11.187, 7.74, 12.514], [2.707, 5.322, 6.716], [4.6, 7.41, 12.984], [6.412, 12.867, 13.795], [10.785, 11.474, 5.545], [0.227, 2.362, 13.617], [1.54, 11.172, 10.677], [0.389, 8.115, 7.212], [3.908, 2.028, 7.97]], "S": [[6.109, 13.405, 4.333], [2.242, 5.823, 3.581], [1.286, 4.74, 5.05], [8.103, 0.291, 7.254], [13.431, 8.277, 0.766], [0.878, 10.323, 7.319], [8.488, 8.993, 13.204], [12.447, 8.056, 8.444], [2.262, 11.101, 2.22], [5.27, 2.344, 6.249], [12.704, 6.342, 11.729], [8.019, 4.057, 6.824], [13.665, 2.095, 6.247], [13.635, 4.625, 8.842], [6.178, 8.587, 10.375], [13.604, 12.342, 10.795], [9.065, 7.473, 11.91], [11.623, 2.816, 11.408], [2.631, 6.596, 13.733], [10.834, 2.068, 8.234], [3.406, 4.787, 0.455], [6.862, 7.268, 7.421], [8.008, 11.77, 0.946], [1.079, 1.742, 2.823], [6.913, 1.009, 13.194], [6.108, 3.234, 10.109], [5.986, 5.633, 12.83], [10.784, 1.766, 4.561], [7.726, 10.763, 6.744], [4.564, 13.167, 1.07], [7.279, 4.669, 2.292], [5.746, 8.935, 4.555], [7.348, 2.656, 2.74], [2.796, 9.342, 3.14], [10.028, 0.79, 1.398], [2.983, 12.824, 11.051], [8.858, 7.554, 6.943], [5.508, 8.821, 0.528], [13.184, 12.007, 0.359], [11.263, 9.549, 4.465], [0.889, 3.994, 12.286], [13.934, 3.121, 1.771], [0.762, 1.472, 9.716], [7.408, 8.07, 0.725], [4.485, 4.21, 12.767], [2.229, 7.108, 7.973], [11.711, 9.804, 11.887], [11.473, 11.564, 1.39], [11.461, 7.689, 0.791], [2.902, 0.094, 7.387], [6.655, 6.816, 9.393], [2.813, 3.895, 8.417], [4.093, 4.961, 3.762], [13.887, 0.077, 3.127], [9.142, 11.735, 11.024], [2.341, 10.311, 8.744], [8.878, 3.835, 13.678], [13.86, 7.683, 5.048], [3.328, 11.571, 0.545], [9.507, 12.55, 4.099], [3.9, 9.787, 4.826], [1.577, 0.621, 13.493], [10.163, 13.179, 12.056], [9.599, 11.275, 7.433], [4.637, 12.962, 7.614], [4.636, 5.736, 5.583], [9.137, 4.904, 1.472], [6.899, 10.102, 3.336], [10.121, 5.428, 9.541], [7.293, 12.477, 10.558], [13.323, 9.534, 4.399], [4.23, 8.349, 10.969], [4.889, 1.579, 9.955], [12.562, 12.651, 6.14], [1.467, 9.639, 12.317], [11.442, 5.108, 6.058], [12.363, 1.397, 12.679], [5.973, 11.705, 11.916], [8.022, 2.549, 10.207]]}}, "structure_relaxed_by_dft": {"cubic_cell_side_angstrom": 14.044, "positions_angstrom": {"Ge": [[7.528, 11.878, 4.729], [13.779, 3.237, 10.69], [8.713, 2.318, 8.155], [12.309, 6.159, 9.698], [1.155, 0.023, 11.446], [9.768, 5.487, 7.502], [9.955, 12.882, 0.293], [12.65, 0.559, 4.965], [11.635, 2.858, 6.41], [8.286, 1.905, 0.73], [6.115, 0.362, 6.473], [13.517, 10.119, 13.32], [11.267, 7.824, 12.56], [2.686, 5.383, 6.796], [4.675, 7.49, 13.057], [6.441, 12.926, 13.869], [10.805, 11.528, 5.542], [0.318, 2.323, 13.73], [1.56, 11.233, 10.743], [0.35, 8.153, 7.304], [3.936, 2.086, 8.091]], "S": [[6.108, 13.576, 4.41], [2.316, 5.851, 3.625], [1.361, 4.729, 5.087], [8.176, 0.326, 7.302], [13.483, 8.39, 0.747], [0.795, 10.379, 7.427], [8.58, 9.145, 13.198], [12.47, 8.026, 8.503], [2.196, 11.014, 1.96], [5.338, 2.441, 6.395], [12.803, 6.388, 11.846], [8.1, 4.095, 6.963], [13.722, 2.042, 6.259], [13.734, 4.624, 8.957], [6.274, 8.63, 10.469], [13.737, 12.432, 10.867], [9.146, 7.61, 11.902], [11.766, 2.773, 11.578], [2.704, 6.658, 13.791], [10.919, 2.055, 8.356], [3.523, 4.889, 0.491], [7.015, 7.328, 7.484], [8.075, 11.855, 0.912], [1.054, 1.577, 2.854], [6.9, 0.982, 13.285], [6.17, 3.285, 10.207], [6.079, 5.735, 12.903], [10.769, 1.741, 4.679], [7.745, 10.831, 6.736], [4.618, 13.048, 1.12], [7.348, 4.678, 2.196], [5.572, 9.184, 4.679], [7.451, 2.674, 2.704], [2.742, 9.317, 3.0], [10.079, 0.774, 1.395], [3.029, 12.881, 11.102], [9.034, 7.592, 7.153], [5.64, 8.912, 0.484], [13.265, 12.113, 0.323], [11.367, 9.643, 4.417], [0.942, 3.991, 12.418], [0.135, 3.07, 1.799], [0.792, 1.493, 9.806], [7.564, 8.236, 0.669], [4.607, 4.276, 12.932], [2.156, 7.13, 8.118], [11.834, 9.887, 11.903], [11.554, 11.651, 1.343], [11.502, 7.819, 0.749], [2.981, 0.127, 7.496], [6.669, 6.853, 9.427], [2.798, 3.943, 8.498], [4.213, 5.182, 3.872], [13.805, 0.02, 3.1], [9.224, 11.865, 11.068], [2.314, 10.375, 8.787], [8.87, 3.78, 13.654], [13.955, 7.747, 5.127], [3.372, 11.523, 0.387], [9.525, 12.578, 4.063], [3.681, 9.958, 4.722], [1.688, 0.587, 13.554], [10.238, 13.291, 12.133], [9.599, 11.374, 7.43], [4.742, 13.143, 7.77], [4.616, 5.947, 5.747], [9.163, 4.921, 1.31], [6.757, 10.25, 3.385], [10.223, 5.375, 9.698], [7.37, 12.633, 10.66], [13.419, 9.6, 4.468], [4.315, 8.479, 11.037], [4.867, 1.697, 10.118], [12.582, 12.702, 6.174], [1.468, 9.685, 12.378], [11.53, 5.08, 6.177], [12.557, 1.327, 12.785], [6.055, 11.77, 11.968], [8.057, 2.524, 10.304]]}}, "run_times": ["melt and quench on a learned NEP in LAMMPS, and an anneal on PET-MAD-S 1.6, 6 runs (100 atoms): 1,115 to 1,192 s each on 4 vCPUs (AMD EPYC).", "r²SCAN+rVV10 relaxation in VASP, 6 runs (100 atoms): 334 to 963 s each on 16 vCPUs (AMD EPYC, Intel Xeon).", "r²SCAN response to a field in VASP, 4 runs (100 atoms): 1,026 to 2,479 s each on 16 vCPUs (AMD EPYC, Intel Xeon).", "r²SCAN+rVV10 force constants in VASP, 4 runs (100 atoms): 378 to 603 s each on 16 vCPUs (AMD EPYC, Intel Xeon).", "r²SCAN+rVV10 elastic constants in VASP, with no result: 772 s on 16 vCPUs (Intel Xeon).", "HSE06 levels in VASP, 4 runs (100 atoms): 124 to 164 s each on 16 vCPUs (AMD EPYC, Intel Xeon).", "r²SCAN optical spectrum in VASP, 4 runs (100 atoms): 409 to 645 s each on 16 vCPUs (AMD EPYC, Intel Xeon).", "r²SCAN+rVV10 elastic constants in VASP, 5 runs (100 atoms): 797 to 1,069 s each on 16 vCPUs (AMD EPYC, Intel Xeon)."]}